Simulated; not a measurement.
{"material": "amorphous SiO₂/largely crystalline HfO₂ with an oxide layer of 50% Ca and 50% Dy", "family": "dipole layers between amorphous silica and largely crystalline hafnia", "design": {"dopant": "Ca", "codopant": "Dy", "share": 50}, "added_cations_1e14_per_cm2": {"Ca": 3.63, "Dy": 3.63}, "method": "Learned potentials made this structure. NEP89 quenched the two films, and PET-MAD relaxed them, and then, with every mass set to 25 u, melted the middle of the stack at 5000 K, held it at 3200 K for 4.5 ps, cooled it to 1400 K in 9 ps and then to 100 K, and relaxed it. r²SCAN in our DFT code at 500 eV (PAW, Γ point, dipole correction) then relaxed it for up to 12 steps, towards 0.12 eV/Å. Atoms tagged 0 stayed where the potentials put them, and those tagged 2 moved as one body. The undoped stacks' and crystalline oxides' values were calculated beforehand in our DFT code, with the same PAW files. A threshold shift is the vacuum step of a blank, which is the same stack with a layer of HfO₂, less this stack's. The learned potential is poor for open 4f shells, so it melted Y in place of Dy, and only the DFT relaxation tells the two apart. There Dy is trivalent, with its 4f electrons held in the core, so their levels are left out of the gap.", "check_against_measurements": "This method missed its check: for six elements, differences between mean shifts were 0.32 V off, where 0.25 was allowed and predicting no change gives 0.44. That supports a large change's direction, and not its size. The other quantities are unchecked. No measured shift was compared for Ca. Measured with Dy alone, in other stacks: about −0.25 V from a 1 nm cap, of which an unknown share reached the interface (Van Elshocht et al., Journal of Vacuum Science and Technology B 27, 209, 2009).", "limits": "There is no silicon channel, gate metal or fixed charge, and the layer was put at the interface by hand. The potentials have no explicit long-range electrostatics. PET-MAD's energies favour large dipoles more than r²SCAN's do, so it probably exaggerates differences between layers. The slab's free faces can set its gap. The melt's height is fixed by an assumed volume for each oxide, which the added thickness mostly repeats.", "note": "This is one small glass. Its step scatters from glass to glass by 0.6 to 1.2 V, depending on the layer, so only the mean of many is a prediction. A state's shares are as our DFT code divides it among the atoms, and another division would give other shares.", "caution": "Some of these results are doubtful; see the notes after them.", "zero_of_the_shifts": "The blank only adds HfO₂ to HfO₂, which should shift nothing, yet its vacuum step lies 0.26 ± 0.05 V from that of the stack with no layer, for an unknown cause. So the zero of these shifts is unsure by about that much, and those from the blank were mostly more negative than the measured ones.", "threshold_shift_of_all_cells_V": {"mean": -0.68, "standard_error": 0.082, "cells": 128, "mean_from_the_stack_with_no_layer": -0.415}, "r2SCAN": {"vacuum_step_hafnia_less_silica_eV": -2.006, "slab_gap_eV": 3.714, "highest_filled_state_shares": {"O": 0.93, "Si": 0.0, "Hf": 0.0, "Ca": 0.03, "Dy": 0.03}, "lowest_empty_state_shares": {"O": 0.41, "Si": 0.0, "Hf": 0.59, "Ca": 0.0, "Dy": 0.0}, "threshold_shift_V": 0.835, "largest_force_left_eV_per_angstrom": 0.119, "dopants": {"Ca": {"effective_coordination_number": 4.99, "oxygen_bond_angstrom": 2.35, "share_of_its_oxygens_on_Si": 0.53, "share_of_its_oxygens_on_Hf": 0.41}, "Dy": {"effective_coordination_number": 5.01, "oxygen_bond_angstrom": 2.237, "share_of_its_oxygens_on_Si": 0.5, "share_of_its_oxygens_on_Hf": 0.5}}, "Si_O_Si_bridges": 43, "oxygens_on_one_Si": 10, "O_O_bonds": 0}, "structure_from_the_learned_potentials": {"cell_angstrom": [10.5, 10.5, 29.0], "elements": "O O O O O Si Si O O O O O O O Si O O Si O O O Si Si Si Si O O Si O O O Si O Si O O O O O O O Si O O O Si O Si O O Si Si O O Si O Si O O Si Si O O O Si O Si O O Si O Si Hf Hf Hf Hf Hf O O O O Hf O O Hf O Hf Hf Hf O O O O Hf O Hf O O O O O O O O O O O O O O O Hf Hf O Hf O Hf O O O Hf O Hf O O O O Hf O Hf O Hf Hf Hf O O O O O O O O O Hf O O Ca O O O O O Ca O Ca Dy O Ca Dy O Dy Dy", "tags": "111011110011111000011110100010110000011011011000010000010010110001100001212121212122212122111222111222212211211212212212111122111111212212212211111111111111111111", "positions_angstrom": [[3.767, 9.512, 12.49], [2.391, 8.052, 10.663], [2.104, 4.803, 10.124], [6.349, 4.383, 5.775], [6.943, 8.89, 9.392], [3.51, 8.043, 11.865], [1.677, 3.635, 11.188], [7.422, 7.326, 11.493], [3.03, 7.819, 6.128], [0.044, 4.913, 8.506], [10.445, 0.261, 9.993], [7.948, 3.909, 12.007], [7.825, 9.92, 11.651], [5.737, 5.17, 11.471], [6.131, 0.126, 14.783], [4.617, 9.996, 6.296], [5.6, 1.878, 5.782], [1.66, 4.864, 8.562], [2.139, 3.711, 7.53], [5.975, 9.086, 14.387], [6.411, 6.38, 9.233], [6.392, 3.652, 11.434], [2.482, 9.048, 9.403], [7.954, 4.515, 6.04], [6.077, 6.594, 10.79], [3.749, 8.804, 8.477], [10.024, 2.492, 7.461], [2.183, 3.877, 5.909], [6.511, 3.063, 9.939], [4.959, 3.397, 7.855], [9.537, 10.113, 13.786], [9.283, 3.133, 11.447], [3.728, 3.622, 5.479], [8.817, 10.15, 6.176], [9.662, 0.844, 5.444], [1.021, 2.878, 5.314], [1.15, 9.013, 8.474], [5.625, 2.814, 12.548], [4.883, 7.587, 11.08], [2.187, 6.271, 7.967], [0.171, 3.846, 11.893], [1.306, 0.878, 10.616], [5.723, 0.973, 8.254], [9.404, 8.48, 9.948], [2.559, 0.059, 9.969], [6.803, 7.678, 8.327], [1.872, 5.429, 5.5], [10.202, 9.527, 8.958], [5.679, 7.827, 7.158], [1.373, 2.419, 10.135], [5.149, 3.364, 6.227], [10.038, 2.383, 5.833], [9.385, 9.998, 7.677], [8.171, 4.303, 7.655], [5.798, 0.552, 6.672], [4.234, 2.022, 10.175], [9.48, 3.697, 8.403], [8.848, 3.365, 5.294], [9.141, 1.674, 12.181], [4.233, 8.568, 6.962], [7.959, 8.678, 10.656], [9.158, 3.092, 9.851], [7.244, 10.468, 6.292], [8.555, 5.945, 5.523], [9.135, 7.288, 6.242], [2.766, 3.401, 12.329], [5.3, 2.342, 9.063], [8.223, 7.359, 7.601], [0.26, 7.228, 6.42], [1.817, 6.752, 6.456], [8.934, 8.699, 5.441], [8.491, 0.288, 12.848], [0.921, 1.423, 23.27], [4.953, 4.744, 19.584], [3.516, 3.174, 22.185], [10.427, 8.462, 19.488], [8.764, 6.674, 22.162], [3.703, 3.221, 20.101], [2.399, 4.922, 21.89], [6.618, 5.241, 18.52], [7.644, 4.924, 21.878], [5.534, 5.088, 16.305], [4.886, 3.178, 23.659], [7.328, 10.168, 23.695], [6.18, 1.422, 23.282], [9.04, 10.1, 20.016], [3.516, 6.675, 22.183], [7.777, 3.345, 18.266], [8.762, 10.173, 22.161], [2.073, 3.171, 23.706], [8.832, 1.591, 18.03], [4.82, 6.69, 15.35], [6.704, 8.021, 18.683], [6.181, 4.923, 23.279], [10.131, 3.173, 23.637], [0.925, 4.921, 23.272], [7.454, 6.521, 16.201], [6.574, 0.332, 16.305], [1.21, 6.676, 19.976], [4.926, 1.43, 21.7], [4.926, 8.424, 21.698], [7.33, 6.674, 23.693], [2.071, 6.674, 23.699], [1.383, 8.262, 17.975], [7.645, 8.423, 21.874], [10.173, 1.427, 21.68], [6.095, 2.895, 19.29], [8.924, 3.252, 20.089], [10.174, 8.427, 21.682], [6.362, 4.992, 14.27], [3.606, 10.148, 20.016], [6.182, 8.421, 23.277], [8.073, 6.687, 18.056], [7.329, 3.175, 23.695], [0.925, 8.424, 23.27], [4.035, 6.657, 20.042], [3.514, 10.177, 22.182], [4.885, 10.177, 23.654], [9.502, 3.068, 14.871], [2.07, 10.174, 23.703], [2.564, 9.949, 17.973], [9.128, 6.675, 19.934], [4.718, 1.454, 19.598], [0.912, 10.459, 19.086], [10.132, 6.675, 23.636], [4.885, 6.675, 23.658], [0.773, 3.053, 19.057], [5.096, 8.615, 19.603], [3.898, 8.382, 18.022], [2.546, 6.66, 18.449], [4.31, 3.662, 15.562], [0.061, 4.926, 19.506], [8.762, 3.174, 22.162], [10.175, 1.499, 19.569], [2.398, 1.426, 21.887], [10.173, 4.922, 21.684], [1.243, 5.344, 17.814], [2.4, 8.427, 21.889], [4.924, 4.928, 21.699], [6.059, 10.45, 19.358], [10.129, 10.179, 23.636], [7.644, 1.423, 21.884], [9.21, 8.386, 17.88], [3.569, 1.812, 15.925], [2.731, 10.25, 16.057], [1.6, 0.889, 12.19], [0.372, 3.701, 16.492], [3.232, 7.001, 13.047], [3.658, 1.345, 17.904], [6.921, 3.483, 16.492], [9.182, 4.828, 17.951], [4.707, 0.913, 14.452], [3.694, 8.61, 14.704], [1.801, 2.329, 15.519], [4.104, 4.873, 13.434], [7.737, 10.079, 18.014], [4.059, 5.242, 17.871], [0.392, 1.439, 14.027], [7.496, 3.134, 14.384], [7.213, 0.868, 13.754], [3.898, 1.256, 12.129], [6.776, 7.095, 14.287]]}, "structure_after_r2SCAN": {"cell_angstrom": [10.5, 10.5, 29.0], "elements": "O O O O O Si Si O O O O O O O Si O O Si O O O Si Si Si Si O O Si O O O Si O Si O O O O O O O Si O O O Si O Si O O Si Si O O Si O Si O O Si Si O O O Si O Si O O Si O Si Hf Hf Hf Hf Hf O O O O Hf O O Hf O Hf Hf Hf O O O O Hf O Hf O O O O O O O O O O O O O O O Hf Hf O Hf O Hf O O O Hf O Hf O O O O Hf O Hf O Hf Hf Hf O O O O O O O O O Hf O O Ca O O O O O Ca O Ca Dy O Ca Dy O Dy Dy", "tags": "111011110011111000011110100010110000011011011000010000010010110001100001212121212122212122111222111222212211211212212212111122111111212212212211111111111111111111", "positions_angstrom": [[3.784, 9.576, 12.498], [2.411, 8.095, 10.676], [2.128, 4.81, 10.114], [6.349, 4.383, 5.775], [6.954, 8.899, 9.393], [3.518, 8.104, 11.884], [1.671, 3.669, 11.188], [7.437, 7.358, 11.497], [3.03, 7.819, 6.128], [0.044, 4.913, 8.506], [10.44, 0.261, 9.997], [7.944, 3.93, 11.999], [7.907, 9.938, 11.649], [5.739, 5.206, 11.452], [6.168, 0.284, 14.74], [4.617, 9.996, 6.296], [5.6, 1.878, 5.782], [1.66, 4.864, 8.562], [2.139, 3.711, 7.53], [6.0, 9.231, 14.418], [6.397, 6.401, 9.245], [6.39, 3.688, 11.423], [2.482, 9.072, 9.398], [7.954, 4.515, 6.04], [6.083, 6.635, 10.8], [3.749, 8.804, 8.477], [10.024, 2.492, 7.461], [2.183, 3.877, 5.909], [6.506, 3.059, 9.946], [4.959, 3.397, 7.855], [9.555, 10.222, 13.824], [9.292, 3.182, 11.435], [3.728, 3.622, 5.479], [8.817, 10.15, 6.176], [9.662, 0.844, 5.444], [1.021, 2.878, 5.314], [1.15, 9.013, 8.474], [5.601, 2.902, 12.558], [4.907, 7.634, 11.132], [2.187, 6.271, 7.967], [0.164, 3.933, 11.861], [1.296, 0.89, 10.618], [5.723, 0.973, 8.254], [9.422, 8.462, 9.941], [2.546, 0.088, 9.95], [6.803, 7.678, 8.327], [1.872, 5.429, 5.5], [10.202, 9.527, 8.958], [5.679, 7.827, 7.158], [1.352, 2.438, 10.159], [5.149, 3.364, 6.227], [10.038, 2.383, 5.833], [9.385, 9.998, 7.677], [8.171, 4.303, 7.655], [5.798, 0.552, 6.672], [4.222, 2.041, 10.169], [9.48, 3.697, 8.403], [8.848, 3.365, 5.294], [9.211, 1.718, 12.152], [4.233, 8.568, 6.962], [7.986, 8.697, 10.648], [9.149, 3.101, 9.848], [7.244, 10.468, 6.292], [8.555, 5.945, 5.523], [9.135, 7.288, 6.242], [2.748, 3.434, 12.344], [5.298, 2.344, 9.058], [8.223, 7.359, 7.601], [0.26, 7.228, 6.42], [1.817, 6.752, 6.456], [8.934, 8.699, 5.441], [8.536, 0.361, 12.83], [1.028, 1.703, 23.224], [5.041, 5.011, 19.543], [3.623, 3.454, 22.14], [10.495, 8.731, 19.436], [8.871, 6.953, 22.116], [3.79, 3.491, 20.058], [2.506, 5.202, 21.844], [6.726, 5.5, 18.523], [7.751, 5.204, 21.832], [5.609, 5.297, 16.263], [4.994, 3.458, 23.613], [7.436, 10.448, 23.65], [6.288, 1.702, 23.236], [9.13, 10.369, 19.973], [3.624, 6.955, 22.137], [7.861, 3.615, 18.246], [8.869, 10.453, 22.115], [2.18, 3.451, 23.661], [8.901, 1.851, 18.008], [4.899, 6.858, 15.282], [6.79, 8.285, 18.644], [6.288, 5.203, 23.233], [10.238, 3.453, 23.591], [1.032, 5.201, 23.226], [7.508, 6.744, 16.157], [6.68, 0.592, 16.226], [1.306, 6.922, 19.941], [5.033, 1.71, 21.654], [5.033, 8.704, 21.653], [7.437, 6.954, 23.647], [2.179, 6.954, 23.653], [1.462, 8.523, 17.956], [7.752, 8.703, 21.829], [10.28, 1.707, 21.635], [6.17, 3.16, 19.25], [9.023, 3.538, 20.047], [10.281, 8.707, 21.636], [6.436, 5.143, 14.235], [3.692, 10.42, 19.972], [6.29, 8.701, 23.231], [8.153, 6.95, 18.0], [7.436, 3.454, 23.649], [1.032, 8.704, 23.224], [4.121, 6.933, 19.998], [3.621, 10.456, 22.136], [4.992, 10.456, 23.608], [9.517, 3.199, 14.818], [2.178, 10.454, 23.657], [2.64, 10.208, 17.938], [9.216, 6.946, 19.882], [4.792, 1.727, 19.545], [0.992, 10.733, 19.038], [10.239, 6.954, 23.591], [4.992, 6.955, 23.613], [0.863, 3.319, 19.02], [5.178, 8.884, 19.547], [3.984, 8.651, 17.964], [2.621, 6.92, 18.41], [4.404, 3.839, 15.544], [0.148, 5.189, 19.446], [8.869, 3.454, 22.116], [10.261, 1.77, 19.523], [2.505, 1.706, 21.841], [10.28, 5.202, 21.638], [1.32, 5.616, 17.75], [2.507, 8.707, 21.843], [5.031, 5.208, 21.654], [6.132, 10.717, 19.288], [10.236, 10.459, 23.59], [7.752, 1.703, 21.838], [9.292, 8.649, 17.832], [3.599, 2.016, 15.864], [2.744, 10.482, 16.017], [1.595, 0.911, 12.192], [0.401, 3.987, 16.375], [3.227, 7.076, 13.072], [3.746, 1.587, 17.843], [7.017, 3.721, 16.478], [9.267, 5.097, 17.889], [4.741, 1.064, 14.425], [3.717, 8.74, 14.7], [1.843, 2.574, 15.461], [4.145, 4.946, 13.396], [7.817, 10.346, 17.964], [4.154, 5.505, 17.834], [0.42, 1.56, 14.034], [7.49, 3.228, 14.387], [7.226, 0.976, 13.653], [3.88, 1.335, 12.137], [6.839, 7.249, 14.218]]}, "notes_on_the_results": {"known_limit": "Where our DFT code holds a lanthanide's 4f shell in the core, it uses pslibrary's PAW files with an added f projector. That projector was set by agreement with VASP, so a repeat in VASP isn't wholly independent. "}, "run_times": ["melt and quench of 2 cells with the learned potential PET-MAD, 64 runs (162 atoms): 2,986 to 5,353 s each on 4 vCPUs (AMD EPYC, Intel Xeon).", "r²SCAN relaxation in our DFT code, 128 runs (162 atoms): 137 to 1,012 s each on 16 vCPUs (AMD EPYC, Intel Xeon).", "HSE06 single point in our DFT code, 4 runs (162 atoms): 480 to 729 s each on 16 vCPUs (AMD EPYC)."]}